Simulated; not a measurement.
{"step": "Al(N(CH3)2)2Br* → Al(N(CH3)2)Br* + N(CH3)2*", "face": "Al₃Ta(110)", "about": "Part of a network of reactions for the thermal atomic layer deposition of Al3Ta on itself. The slab was cut from the crystal at rev-vdW-DF2's lattice (a = 3.846, c = 8.550 Å), and is 8.1 Å thick, with its lowest 57% of atoms held and Al outermost. In rev-vdW-DF2 it had the lowest surface energy of 23 endings of 9 low-index faces that aren't polar, each in its smallest cell, at chemical potentials midway between those of the film's equilibria with its two neighbouring solids. In rev-vdW-DF2's tests of this slab with Cl, CO and an adatom, a finer k-mesh than the energies' moved an energy of adsorption by up to 0.01 eV (0.7%), a wider cell (where the site was the same) by 0.01 eV (0.6%), and more held layers by 0.04 eV (2.3%), where the percentages are of those energies' mean size.", "method": "Plane-wave PAW DFT in our DFT code. rev-vdW-DF2 made the structures and vibrations, from starts that learned potentials proposed, and r²SCAN+rVV10, optB88-vdW and RPBE are single points on those structures. optB88-vdW is close kin to rev-vdW-DF2, so their agreement shows little, and RPBE has no dispersion, so it binds large fragments too weakly. A star marks what is adsorbed. Each fragment is alone in its cell on a clean face, where a film that grows is crowded and rough. Energies are electronic, with no zero-point energy unless they say so. The slab is Al66Ta18, with its lowest 48 atoms held, in a cell of 1.40 nm² by 27.5 Å, with a dipole correction. Its k-mesh is 2×2 shifted for structures and 3×3 for energies, which are extrapolated from a Gaussian smearing of 0.2 eV. Each energy had a search for lower electronic states. rev-vdW-DF2's also tested for a magnet, and the other methods have spin only where it found one. Wavenumbers are with the slab held still, so by the reduced mass the stretch of a bond to one of its atoms is too low, by up to about half where that atom is much the lighter. Reactants and products are each at their lowest found, and apart, from runs that aren't among those timed here. Free molecules and solids were relaxed in rev-vdW-DF2 too, in cells and meshes of their own, and each method has one cutoff for them and the slab. Atoms count as bonded within 1.22 times the sum of their covalent radii plus 0.1 Å, and hollows of different stacking aren't told apart.", "search": "The learned potential PET-MAD began 18 scans and 40 guesses with the bonds half made, and refined the lowest, which it also tried at 24 other places. Another learned potential climbed from 32 copies of the lowest tops. DFT tried 2 of the lowest paths, and a lower one may exist. Moves between sites and conformers are taken to be faster than the step. One calculator jumped between all these structures, which is the likely cause of any warning on its trajectory's energy.", "known_errors": ["Against 15 barriers of small molecules on Ru, Rh, Ir and NiAl, derived from measurements (three are those of functionals that match molecular beams, one of them RPBE), the mean absolute error was 0.41 eV (46% of the mean size) in rev-vdW-DF2, 0.50 (55%) in r²SCAN+rVV10, 0.35 (39%) in optB88-vdW and 0.16 (18%) in RPBE. On average rev-vdW-DF2 put the 7 from the gas 0.56 eV (77%) too low, the 5 splittings on the surface 0.29 eV (31%) too low and the 3 recombinations 0.28 eV (22%) too high. In rev-vdW-DF2, 29 differences between them of over 0.2 eV (0.87 on average) were 58% off, and 86% had the right sign. So rev-vdW-DF2 missed our pass mark (0.2 eV and 25%, with differences under 50% off and 85% right in sign). RPBE met it. Trends between faces are barely tested. No measured case had a halogen, a precursor or a large ligand, or was on Mo or a silicide.", "In all 26 whole reactions that were checked against tabulated enthalpies (of metal halides, carbonyls and RuO₄), all four methods put the way from the gaseous precursor to the film too far uphill, by a mean 1.6 to 1.9 eV a molecule (47% to 57% of the mean size). Their spread doesn't show this error, and how it's shared among the steps is unknown.", "A random 162 steps were searched again on PET-MAD alone, about three times as hard and from another seed. In rev-vdW-DF2 its top was over 0.1 eV lower (about 14% of a typical barrier) in 24, and that much higher in 11. Only 10 of the lower ones were converged saddles that lead to the products, and those were at most 0.5 eV lower.", "As a test of the program alone, VASP made r²SCAN+rVV10 single points on the same structures for 1099 steps of smaller fragments without spin. Its barriers differed from our DFT code's by a mean 0.004 eV (0.6% of their mean size), and by at most 0.03."], "outcome": "The top is a saddle that was converged on DFT's forces, with a negative curvature along its mode. DFT relaxations from its two sides gave the structures before and after it. Those could stop at 0.05 eV/Å, so either may be a shelf and no true minimum.", "top_above_the_reactants_eV": {"rev-vdW-DF2": 0.96, "r²SCAN+rVV10": 1.04, "optB88-vdW": 0.98, "RPBE": 0.94, "range": "0.10 eV, 10% of their mean size (0.08 eV without RPBE)"}, "top_above_the_free_molecule_eV": {"rev-vdW-DF2": -2.19, "r²SCAN+rVV10": -2.31, "optB88-vdW": -2.19, "RPBE": -0.62, "range": "1.69 eV, 92% of their mean size (0.12 eV without RPBE)", "signs": "agree"}, "reaction_energy_eV": {"rev-vdW-DF2": 0.36, "r²SCAN+rVV10": 0.43, "optB88-vdW": 0.39, "RPBE": 0.14, "range": "0.29 eV, 88% of their mean size (0.07 eV without RPBE)", "signs": "agree"}, "rates": {"about": "By transition-state theory, at kT/h over the highest in free energy of the top and the two sides, with no tunnelling, diffusion or count of equivalent paths. Where two fragments meet, a constant is per site, and is to be multiplied by both coverages. The adsorbate's atoms vibrate harmonically on a rigid slab, with imaginary modes and those under 50 cm⁻¹ raised to that, which understates the entropy of what is loosely bound.", "°C": [200, 300, 400], "forward": {"rev-vdW-DF2_zero_point_change_to_the_top_eV": -0.04, "rev-vdW-DF2_prefactor_over_the_top_at_300_°C_per_s": "1.0e+13", "log10_rate_constant_per_s": {"rev-vdW-DF2": [3.1, 4.9, 6.1], "r²SCAN+rVV10": [2.3, 4.2, 5.6], "optB88-vdW": [2.9, 4.7, 6.0], "RPBE": [3.4, 5.1, 6.3], "range": [1.1, 0.9, 0.7], "range_without_RPBE": [0.8, 0.7, 0.5]}}, "backward": {"rev-vdW-DF2_zero_point_change_to_the_top_eV": -0.01, "rev-vdW-DF2_prefactor_over_the_top_at_300_°C_per_s": "2.1e+12", "log10_rate_constant_per_s": {"rev-vdW-DF2": [6.0, 7.1, 7.9], "r²SCAN+rVV10": [5.9, 7.0, 7.8], "optB88-vdW": [6.2, 7.2, 8.0], "RPBE": [3.9, 5.4, 6.4], "range": [2.3, 1.8, 1.6], "range_without_RPBE": [0.3, 0.2, 0.2]}}, "from_the_gas": {"about": "Of an ideal gas that is trapped at every collision, and then either leaves or takes this step, on 15 sites a nm².", "collisions_per_site_and_s_at_10_Pa": [5800.0, 5300.0, 4800.0], "log10_chance_per_collision": {"rev-vdW-DF2": [0.0, 0.0, 0.0], "r²SCAN+rVV10": [0.0, 0.0, 0.0], "optB88-vdW": [0.0, 0.0, 0.0], "RPBE": [-0.8, -1.8, -2.4], "range": [0.8, 1.8, 2.4], "range_without_RPBE": [0.0, 0.0, 0.0]}}}, "in_rev-vdW-DF2": {"apart": {"Al(N(CH3)2)2Br*": "Al to 4 Al and 1 Ta; N to 1 Al (×2)", "Al(N(CH3)2)Br*": "Al to 4 Al and 1 Ta; N to 1 Al", "N(CH3)2*": "N to 2 Al"}, "along_the_path": {"before": {"eV_against_the_top_on_the_structures_mesh": -0.66, "parting_Al1–N7_Å": 1.98, "bonded": "Al to 2 Al and 1 Ta; N to 1 Al (×2)"}, "top": {"eV_against_the_top_on_the_structures_mesh": 0.0, "parting_Al1–N7_Å": 2.88, "bonded": "Al to 3 Al and 1 Ta; N to 1 Al (×2)"}, "after": {"eV_against_the_top_on_the_structures_mesh": -0.49, "parting_Al1–N7_Å": 3.78, "bonded": "Al to 4 Al and 1 Ta; N to 2 Al; N to 1 Al"}}, "at_the_top": {"bonds_to_the_slab_Å": {"Al1–Ta(s)": [2.67], "Al1–Al(s)": [2.73, 2.82, 3.07], "N7–Al(s)": [1.93], "N16–Al(s)": [2.03]}, "own_bonds_Å": {"Al1–Br2": 2.35, "C3–N7": 1.47, "N7–C8": 1.47, "Al1–N16": 1.96, "C12–N16": 1.48, "N16–C17": 1.48}, "bader_charge_e": -1.2, "bader_charges_e": {"Al1": 1.29, "Br2": -0.78, "C3": 0.31, "N7": -1.39, "C8": 0.31, "C12": 0.3, "N16": -1.51, "C17": 0.28}, "work_function_eV": {"clean": 4.01, "with_it": 3.79}, "d_band_centre_of_the_bonded_atoms_when_clean_eV": 0.47, "largest_move_of_a_slab_atom_Å": 0.18, "wavenumbers_cm-1": "177i 35 42 76 91 118 135 140 175 181 202 205 229 244 264 268 288 292 323 349 391 454 474 512 892 905 1021 1028 1070 1071 1095 1108 1116 1134 1207 1209 1383 1384 1405 1406 1411 1412 1424 1433 1435 1443 1450 1459 2849 2860 2874 2903 2910 2917 2944 2955 2974 2976 2983 3038", "structure_Å": "Al1 0.00 0.00 1.47; Br2 -0.18 1.50 3.27; C3 -2.54 -2.81 2.76; H4 -2.06 -2.69 3.74; H5 -2.15 -3.72 2.28; H6 -3.62 -2.97 2.95; N7 -2.33 -1.63 1.91; C8 -2.99 -0.47 2.53; H9 -2.85 0.43 1.91; H10 -2.58 -0.27 3.53; H11 -4.08 -0.64 2.63; C12 0.81 -2.50 2.96; H13 -0.03 -3.05 2.51; H14 0.49 -2.11 3.95; H15 1.64 -3.20 3.11; N16 1.24 -1.39 2.07; C17 2.46 -0.79 2.64; H18 2.27 -0.42 3.67; H19 3.28 -1.54 2.69; H20 2.80 0.06 2.03; Ta(s) -0.14 0.21 -1.19; Al(s) 1.34 -1.97 0.13; Al(s) -1.60 -1.91 0.14; Al(s) 1.25 2.38 -0.02"}}, "notes": ["No barrier was sought between the gas and its adsorbed state."], "run_times": ["a search for a fragment's poses with the learned potential PET-MAD (104 atoms): 1,008 s on 16 vCPUs (AMD EPYC).", "a search for a step's saddles with the learned potential PET-MAD (104 atoms): 926 s on 16 vCPUs (Intel Xeon).", "rev-vdW-DF2 search for a saddle and its ends in our DFT code, with the learned potential PET-MAD choosing the steps (104 atoms): 530 s on 16 vCPUs (AMD EPYC).", "rev-vdW-DF2 relaxation of a slab in our DFT code (84 atoms): 35 s on 16 vCPUs (AMD EPYC).", "rev-vdW-DF2 single point on a slab in our DFT code, with a search for lower electronic states, 3 runs (84 to 104 atoms): 17 to 251 s each on 16 vCPUs (AMD EPYC).", "r²SCAN+rVV10 single point on a slab in our DFT code, with a search for lower electronic states, 2 runs (84 to 104 atoms): 101 to 262 s each on 16 vCPUs (AMD EPYC, Intel Xeon).", "optB88-vdW single point on a slab in our DFT code, with a search for lower electronic states, 2 runs (84 to 104 atoms): 38 to 52 s each on 16 vCPUs (AMD EPYC).", "RPBE single point on a slab in our DFT code, with a search for lower electronic states, 2 runs (84 to 104 atoms): 39 to 43 s each on 16 vCPUs (AMD EPYC).", "searches for saddles and their ends with a learned potential, and not DFT (104 atoms): 28 s on one shared H100.", "rev-vdW-DF2 force constants of an adsorbate by finite differences in our DFT code, 4 runs (104 atoms): 551 to 1,718 s each on 16 vCPUs (AMD EPYC, Intel Xeon)."]}